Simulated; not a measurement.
{"formula": "NaLiBaSn", "space_group": "F-43m", "property": "Mössbauer parameters", "of": {"nucleus": "119Sn"}, "method": {"name": "r²SCAN", "program": "dft", "known_error": "In our tests its isomer shifts missed 27 measured ones by 0.12 mm/s on average, and its splittings were typically a quarter off, and too large for tin(II)."}, "notes": ["The parameters are for atoms at rest. Velocities are for the γ ray of 23.87 keV.", "The isomer shift is against CaSnO₃ or SnO₂, from the density at the nucleus by a straight line that is fitted to the measured shifts of 27 sites. How well it ranks similar crystals hasn't been tested.", "The values leave out spin–orbit coupling."], "values": {"sites": {"Sn": {"isomer_shift_mm_per_s": 1.81, "quadrupole_splitting_mm_per_s": 0}}}, "structure": {"cell": {"a": 7.668}, "sites": [["Na", "4a", 0, 0, 0], ["Li", "4b", 0.5, 0.5, 0.5], ["Ba", "4c", 0.25, 0.25, 0.25], ["Sn", "4d", 0.75, 0.75, 0.75]], "relaxed_in": "r²SCAN", "starting_structure": "a calculated one from the Alexandria database"}, "ground_state": {"method": "r²SCAN", "program": "dft", "energy_above_hull_meV_per_atom": 51, "magnetic_order": "none"}, "notes_on_the_results": {"notes": ["By Löwdin's projections, Sn's valence shell holds 1.45 s and 3.58 p electrons. These counts move charge from anions to cations, so they compare only between sites with like neighbours, and to about 0.03 electron. In a few test crystals an s electron was worth about +3.6 mm/s of shift, and a p electron −0.4."]}, "run_times": {"this_property": ["r²SCAN single point with electric field gradients, 2 runs (4 atoms): 18 s (15×15×15 k-mesh) and 44 s (21×21×21 k-mesh) on 4 vCPUs (Intel Xeon).", "r²SCAN single point (4 atoms, 12×12×12 k-mesh): 14 s on 4 vCPUs (Intel Xeon).", "Together these used 5.1 vCPU-minutes."]}}